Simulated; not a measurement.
{"molecule": "LaEt2(NH2)", "what": "How amidodiethyllanthanum ionises, takes up an electron and breaks into ions, in the gas", "formula": "C4H12LaN", "ligands": {"Et": "ethyl", "NH2": "amido"}, "about": "Each species is calculated as one molecule in vacuum, in its lowest form found. Molecules are chosen to fill series, and some have never been made.", "note": "LaEt2(NH2) has 2 further La–C contacts at a bonding distance (2.91 Å) and 2 further La–H contacts at a bonding distance (2.51 Å).", "series": ["The ions of MEt2(NH2), in the gas", "The ions of La(NH2)X2, in the gas", "The ions of LaEt2X, in the gas", "The ions of LaEt₃₋ₙ(NH2)ₙ, in the gas", "Ions by the loss of Et from MEt2(NH2), in the gas", "Ions by the loss of X from La(NH2)X2, in the gas", "Ions by the loss of Et from LaEt2X, in the gas", "Ions by the loss of NH2 from MEt2(NH2), in the gas", "Ions by the loss of NH2 from La(NH2)X2, in the gas", "Ions by the loss of X from LaEt2X, in the gas"], "method": {"program": "PySCF 2.15.1, with density fitting. Our own code converges most of its orbitals, by direct minimisation, moves the atoms, and does some of its sums in a faster order.", "structures": "Relaxed in ωB97X-D3(BJ) and def2-TZVP (def2-SVP on C and H past 12 atoms), with core potentials beyond Kr, and with diffuse s and p functions for an anion. Differences of its forces gave the harmonic vibrations. Hirshfeld's charges and spins rest on spherical, spin-restricted Hartree–Fock atoms in their ground configurations, with fractional fillings.", "search": "A neutral's shapes, conformers and spins were searched with the learned potential OrbMol-v2, and then with DFT. Each ion was relaxed in its likely spins, first in def2-SVP, from the neutral's structure, from forms that the potential proposed and, with up to 8 atoms, from stretched and bent ones. It's the lowest form that any start reached, even if its bonds changed. Other isomers weren't searched for, and may lie lower.", "energies": "Differences of single points on those structures, with all electrons and scalar relativity (X2C), in x2c-TZVPPall with diffuse s, p and d functions (on H, x2c-TZVPall with a diffuse s). Each electronic state is the lowest found in ωB97X-D3(BJ), and the other methods start from it. Open shells are unrestricted, and so is a singlet where that was found to lower it. The main method is ωB97M-V, whose VV10 term is added after convergence, and B2GP-PLYP is a double hybrid. Each species has the spin that is lowest in ωB97M-V, unless all three other functionals put another lower. PBE0, and r²SCAN more so, tend to spread a hole or an extra electron too widely, which makes such ions too stable. An anion counts only if it holds its electron, in ωB97M-V and at its own structure, since the energy of one that doesn't depends on the basis.", "CCSD(T)": "On BHandHLYP's determinant of the same state, in x2c-QZVPPall with diffuse s to f functions (on H, x2c-TZVPPall with diffuse s and p). The empty orbitals are cut to the natural ones with fillings over about 10⁻⁴, and MP2 adds the rest. The valence is correlated, with the outer core of groups 1 to 12 and the filled d shell of groups 13 and 14. It isn't extrapolated to a complete basis.", "shared_terms": "Every method's value includes the same spin–orbit shift, from two-component X2C with Boettger's screening, in a split-valence basis, with 30% exact and 70% non-collinear Slater exchange, whose spin part is scaled where a transition metal's spin would otherwise change. In tests that scaling itself lowered a state by up to 0.14 eV (2% of an ionisation energy), and which states had it isn't recorded. The shift can also miss much of a degenerate level's lowering, which matters most in small radicals of heavy metals. Adiabatic values and thresholds are for 0 K, with the same unscaled zero-point energies. Vertical ones have none. An affinity is positive where the anion lies below the neutral.", "neutrals_whose_search_was_refined_in_PBE0-D3(BJ)_in_dft": ["LaEt2(NH2)", "C2H5", "LaEt2", "NH2"]}, "checks_against_measurements": ["On 24 measured vertical ionisation energies of transition metals' compounds (d⁰ and d¹⁰ halides and oxides, metallocenes and two carbonyls), ωB97M-V is off by a mean of 0.22 eV (2.3%), which passes the limit of 5% that was set beforehand, as do its trends. It had no case like this one, so this counts as unchecked.", "On 23 measured adiabatic ionisation energies of transition metals' compounds (small oxides, carbonyls, Cp compounds and three monofluorides), ωB97M-V is off by a mean of 0.22 eV (2.9%), which passes the limit of 5% that was set beforehand, as do its trends. It had no case like this one, so this counts as unchecked.", "On 36 measured adiabatic electron affinities of transition metals' compounds (mostly oxides and carbonyls, with only two halides), ωB97M-V is off by a mean of 0.20 eV (9.8%), which passes the limit of 12% that was set beforehand, as do its trends. It had no case like this one, so this counts as unchecked.", "On 14 measured vertical detachment energies (two thirds of them of metal halides' closed-shell anions), ωB97M-V is off by a mean of 0.13 eV (2.7%), but that is too few to judge. It gave no value for 1 more. Its mean signed error is -2.0%, and its largest is 0.22 eV. Its differences between related molecules are 17% off, and 5 of the 5 that are clearly not zero have the right sign. The other methods' mean errors are PBE0-D3(BJ) 11.1% on 14, r²SCAN-D4 15.0% on 14, B2GP-PLYP-D3(BJ) 5.4% on 14, CCSD(T) 1.2% on 14.", "On 16 measured thresholds of dissociative ionisation (of halomethanes, three hydrides and three carbonyls), ωB97M-V is off by a mean of 0.25 eV (2.1%), which passes the limit of 3% that was set beforehand, as do its trends. It had no case like this one, so this counts as unchecked.", "Vertical affinities and the other thresholds have no check of their own."], "check_of_the_search": "120 of these molecules, of up to 25 atoms, were drawn at random and calculated again from other starts, with twice the search. Of 63 main-group ones, 59 kept their ionisation energies and adiabatic affinity within 0.05 eV (about 0.5% of an ionisation energy), and in 1 a value changed by over 0.2 eV or only one search found the ion. Of 57 with a transition metal, 54 kept their ionisation energies and adiabatic affinity within 0.05 eV (about 0.5% of an ionisation energy), and in none a value changed by over 0.2 eV or only one search found the ion.", "check_in_a_second_code": "Psi4 1.11 repeated ωB97M-V's single points for 56 small molecules drawn at random, from its own first guess and with no search for the electronic state. Of 99 adiabatic ionisation energies and affinities, 88 agree within 0.02 eV (about 0.2% of an ionisation energy, or 1% of an affinity), and 9 differ by over 0.1 eV. In 8 of those Psi4's total energies are the higher, as they would be if it stopped in a higher state. The median difference is 0.3 meV. ", "ionisation": {"vertical_ionisation_energy": {"eV": {"ωB97M-V": 7.57, "PBE0-D3(BJ)": 7.24, "r²SCAN-D4": 7.05, "B2GP-PLYP-D3(BJ)": 7.46, "CCSD(T)": 7.54}, "agreement": "They agree on its sign, and span 0.52 eV (7% of ωB97M-V's).", "of_which_eV": {"spin–orbit": 0.0}}, "adiabatic_ionisation_energy": {"eV": {"ωB97M-V": 6.55, "PBE0-D3(BJ)": 6.43, "r²SCAN-D4": 6.3, "B2GP-PLYP-D3(BJ)": 6.47, "CCSD(T)": 6.56}, "agreement": "They agree on its sign, and span 0.26 eV (4% of ωB97M-V's).", "of_which_eV": {"zero-point": 0.0, "spin–orbit": -0.03}}, "the_ion's_relaxation_from_the_neutral's_structure_in_ωB97M-V_eV": -0.99, "the_orbital_that_is_emptied_in_ωB97M-V": {"percent_on": {"C 2p": 67, "La 5d": 15, "H 1s": 8}, "rms_radius_Å": 1.7, "without_that_electron_it_is_a": "doublet"}}, "attachment": {"adiabatic_electron_affinity": {"eV": {"ωB97M-V": 0.18, "PBE0-D3(BJ)": 0.31, "r²SCAN-D4": 0.33, "B2GP-PLYP-D3(BJ)": 0.3, "CCSD(T)": 0.38}, "agreement": "They agree on its sign, and span 0.20 eV (111% of ωB97M-V's).", "of_which_eV": {"zero-point": 0.04, "spin–orbit": 0.01}}, "anion's_vertical_detachment_energy": {"eV": {"ωB97M-V": 0.46, "PBE0-D3(BJ)": 0.6, "r²SCAN-D4": 0.59, "B2GP-PLYP-D3(BJ)": 0.57, "CCSD(T)": 0.63}, "agreement": "They agree on its sign, and span 0.17 eV (37% of ωB97M-V's).", "of_which_eV": {"spin–orbit": 0.0}}, "the_extra_electron's_orbital_in_the_relaxed_anion_in_ωB97M-V": {"percent_on": {"La 6s": 41, "La 5d": 22, "beyond the free atoms' filled and partly filled shells": 33}, "rms_radius_Å": 3.3, "without_that_electron_it_is_a": "singlet"}, "notes": ["At the neutral's structure, LaEt2(NH2)⁻ isn't bound in these calculations, so no vertical affinity is given."]}, "breaking": {"a_threshold_is": "The least energy that an electron has to bring, for two parts at rest in their lowest forms. An ion can appear later than that, since no barrier or rate of breaking is calculated, and attachment happens only at the molecule's resonances, which aren't calculated either. A negative threshold means that the step gives out energy. To break a bond into neutrals or an ion pair, an electron usually has to excite the molecule first, which can take several eV more than the energy given. Only the breaks that are listed were calculated, and another, such as one within a ligand or the loss of H2 or HX, may need less.", "breaks": [{"parts": [{"species": "LaEt(NH2)", "name": "amido(ethyl)lanthanum", "spins": {"LaEt(NH2)": "doublet"}, "notes": ["Its ions weren't calculated here.", "LaEt(NH2) has 1 further La–C contact at a bonding distance (2.91 Å) and 1 further La–H contact at a bonding distance (2.50 Å)."]}, {"species": "C2H5", "name": "ethyl radical", "spins": {"C2H5": "doublet", "C2H5⁺": "singlet", "C2H5⁻": "singlet"}, "in_ωB97M-V_eV": {"adiabatic ionisation energy": 7.99, "adiabatic electron affinity": -0.24}}], "thresholds": [{"bond dissociation energy at 0 K": "LaEt2(NH2) → LaEt(NH2) + C2H5", "eV": {"ωB97M-V": 2.66, "PBE0-D3(BJ)": 2.47, "r²SCAN-D4": 2.37, "B2GP-PLYP-D3(BJ)": 2.56, "CCSD(T)": 2.56}, "agreement": "They agree on its sign, and span 0.29 eV (11% of ωB97M-V's).", "of_which_eV": {"zero-point": -0.08, "spin–orbit": -0.01}}, {"dissociative ionisation": "e⁻ + LaEt2(NH2) → LaEt(NH2) + C2H5⁺ + 2 e⁻", "eV": {"ωB97M-V": 10.65, "PBE0-D3(BJ)": 10.63, "r²SCAN-D4": 10.65, "B2GP-PLYP-D3(BJ)": 10.65, "CCSD(T)": 10.65}, "agreement": "They agree on its sign, and span 0.02 eV (0% of ωB97M-V's).", "of_which_eV": {"zero-point": -0.04, "spin–orbit": -0.01}, "dissociation_energy_of_LaEt2(NH2)⁺_into_these_in_ωB97M-V_eV": 4.1}, {"dissociative attachment": "e⁻ + LaEt2(NH2) → LaEt(NH2) + C2H5⁻", "eV": {"ωB97M-V": 2.9, "PBE0-D3(BJ)": 2.86, "r²SCAN-D4": 2.81, "B2GP-PLYP-D3(BJ)": 2.9, "CCSD(T)": 2.79}, "agreement": "They agree on its sign, and span 0.11 eV (4% of ωB97M-V's).", "of_which_eV": {"zero-point": -0.12, "spin–orbit": -0.01}, "dissociation_energy_of_LaEt2(NH2)⁻_into_these_in_ωB97M-V_eV": 3.08}]}, {"parts": [{"species": "LaEt2", "name": "diethyllanthanum", "spins": {"LaEt2": "doublet", "LaEt2⁺": "singlet", "LaEt2⁻": "singlet"}, "in_ωB97M-V_eV": {"adiabatic ionisation energy": 4.55, "adiabatic electron affinity, to LaEt2⁻ (rearranged)": 0.6}, "notes": ["LaEt2 has 2 further La–C contacts at a bonding distance (2.89 Å) and 2 further La–H contacts at a bonding distance (2.51 Å).", "LaEt2⁻ has 1 stretched or broken La–H bond (3.63 Å)."]}, {"species": "NH2", "name": "amino radical", "spins": {"NH2": "doublet", "NH2⁺": "triplet", "NH2⁻": "singlet"}, "in_ωB97M-V_eV": {"adiabatic ionisation energy": 11.11, "adiabatic electron affinity": 0.67}}], "thresholds": [{"bond dissociation energy at 0 K": "LaEt2(NH2) → LaEt2 + NH2", "eV": {"ωB97M-V": 4.18, "PBE0-D3(BJ)": 3.94, "r²SCAN-D4": 3.86, "B2GP-PLYP-D3(BJ)": 4.06, "CCSD(T)": 4.06}, "agreement": "They agree on its sign, and span 0.32 eV (8% of ωB97M-V's).", "of_which_eV": {"zero-point": -0.12, "spin–orbit": 0.0}}, {"dissociative ionisation": "e⁻ + LaEt2(NH2) → LaEt2⁺ + NH2 + 2 e⁻", "eV": {"ωB97M-V": 8.73, "PBE0-D3(BJ)": 8.57, "r²SCAN-D4": 8.5, "B2GP-PLYP-D3(BJ)": 8.7, "CCSD(T)": 8.72}, "agreement": "They agree on its sign, and span 0.23 eV (3% of ωB97M-V's).", "of_which_eV": {"zero-point": -0.1, "spin–orbit": -0.01}, "dissociation_energy_of_LaEt2(NH2)⁺_into_these_in_ωB97M-V_eV": 2.18}, {"dissociative ionisation": "e⁻ + LaEt2(NH2) → LaEt2 + NH2⁺ + 2 e⁻", "eV": {"ωB97M-V": 15.29, "PBE0-D3(BJ)": 15.03, "r²SCAN-D4": 14.94, "B2GP-PLYP-D3(BJ)": 15.14, "CCSD(T)": 15.18}, "agreement": "They agree on its sign, and span 0.35 eV (2% of ωB97M-V's).", "of_which_eV": {"zero-point": -0.18, "spin–orbit": 0.0}, "dissociation_energy_of_LaEt2(NH2)⁺_into_these_in_ωB97M-V_eV": 8.74}, {"dissociative attachment": "e⁻ + LaEt2(NH2) → LaEt2⁻ (rearranged) + NH2", "eV": {"ωB97M-V": 3.58, "PBE0-D3(BJ)": 3.43, "r²SCAN-D4": 3.33, "B2GP-PLYP-D3(BJ)": 3.46, "CCSD(T)": 3.27}, "agreement": "They agree on its sign, and span 0.31 eV (9% of ωB97M-V's).", "of_which_eV": {"zero-point": -0.16, "spin–orbit": -0.01}, "dissociation_energy_of_LaEt2(NH2)⁻_into_these_in_ωB97M-V_eV": 3.76}, {"dissociative attachment": "e⁻ + LaEt2(NH2) → LaEt2 + NH2⁻", "eV": {"ωB97M-V": 3.51, "PBE0-D3(BJ)": 3.4, "r²SCAN-D4": 3.33, "B2GP-PLYP-D3(BJ)": 3.41, "CCSD(T)": 3.34}, "agreement": "They agree on its sign, and span 0.18 eV (5% of ωB97M-V's).", "of_which_eV": {"zero-point": -0.13, "spin–orbit": 0.0}, "dissociation_energy_of_LaEt2(NH2)⁻_into_these_in_ωB97M-V_eV": 3.69}, {"ion pair": "e⁻ + LaEt2(NH2) → LaEt2⁺ + NH2⁻ + e⁻", "eV": {"ωB97M-V": 8.06, "PBE0-D3(BJ)": 8.03, "r²SCAN-D4": 7.97, "B2GP-PLYP-D3(BJ)": 8.06, "CCSD(T)": 8.0}, "agreement": "They agree on its sign, and span 0.09 eV (1% of ωB97M-V's).", "of_which_eV": {"zero-point": -0.11, "spin–orbit": -0.01}}]}], "notes": ["Some or all of the channels that give an ion of LaEt(NH2) are missing here, and they may need much less than those given."]}, "structures": [{"species": "LaEt2(NH2)", "spin": "singlet", "in_ωB97X-D3(BJ)": {"parts": [{"part": "La", "count": 1, "Hirshfeld_charge_e": 0.82}, {"part": "Et", "count": 2, "distances_Å": {"La–C": 2.492}, "Hirshfeld_charge_e": -0.25}, {"part": "NH2", "count": 1, "distances_Å": {"La–N": 2.309}, "Hirshfeld_charge_e": -0.33}], "angles_degrees": {"C–La–C": [117], "C–La–N": [120]}, "zero_point_energy_eV": 4.038, "atoms_Å": "La 0.000 0.000 0.000; C -0.968 -2.021 1.851; C 0.087 -2.359 0.801; H -0.526 -1.815 2.841; H -1.764 -2.771 1.999; H -1.573 -1.087 1.619; H -0.309 -3.069 0.052; H 0.978 -2.810 1.263; C -2.310 1.015 -1.445; C -1.129 0.394 -2.187; H -2.372 0.728 -0.347; H -2.266 2.117 -1.433; H -3.313 0.732 -1.807; H -0.740 1.077 -2.958; H -1.421 -0.552 -2.680; N 1.529 1.537 0.795; H 1.734 2.452 0.406; H 2.195 1.402 1.549"}}, {"species": "LaEt2(NH2)⁺", "spin": "doublet", "⟨S²⟩_in_ωB97M-V": 0.75, "starts_relaxed": {"by the learned potential": 30, "by DFT": 3}, "in_ωB97X-D3(BJ)": {"parts": [{"part": "La", "count": 1, "Hirshfeld_charge_e": 0.98, "Hirshfeld_spin": 0.11}, {"part": "Et", "count": 1, "distances_Å": {"La–C": 2.401}, "Hirshfeld_charge_e": -0.09, "Hirshfeld_spin": 0.01}, {"part": "Et", "count": 1, "distances_Å": {"La–C": 2.877}, "Hirshfeld_charge_e": 0.32, "Hirshfeld_spin": 0.87}, {"part": "NH2", "count": 1, "distances_Å": {"La–N": 2.219}, "Hirshfeld_charge_e": -0.21, "Hirshfeld_spin": 0.01}], "angles_degrees": {"C–La–C": [109], "C–La–N": [106, 111]}, "zero_point_energy_eV": 4.04, "atoms_Å": "La 0.000 0.000 0.000; C 1.706 2.047 1.000; C 1.165 0.928 1.883; H 1.236 2.102 -0.038; H 1.519 3.063 1.380; H 2.783 1.956 0.795; H 0.462 1.304 2.646; H 1.967 0.371 2.391; C -0.367 -2.498 1.447; C 0.194 -2.868 0.113; H -0.445 -3.399 2.087; H 0.283 -1.811 2.026; H -1.394 -2.091 1.389; H 1.267 -3.078 0.013; H -0.463 -3.282 -0.662; N -2.106 0.670 0.200; H -2.440 1.203 0.999; H -2.902 0.554 -0.420"}}, {"species": "LaEt2(NH2)⁻", "spin": "doublet", "⟨S²⟩_in_ωB97M-V": 0.75, "starts_relaxed": {"by the learned potential": 30, "by DFT": 3}, "in_ωB97X-D3(BJ)": {"parts": [{"part": "La", "count": 1, "Hirshfeld_charge_e": 0.2, "Hirshfeld_spin": 0.89}, {"part": "Et", "count": 2, "distances_Å": {"La–C": 2.548}, "Hirshfeld_charge_e": -0.41, "Hirshfeld_spin": 0.05}, {"part": "NH2", "count": 1, "distances_Å": {"La–N": 2.343}, "Hirshfeld_charge_e": -0.37, "Hirshfeld_spin": 0.01}], "angles_degrees": {"C–La–C": [111], "C–La–N": [103, 111]}, "zero_point_energy_eV": 3.993, "atoms_Å": "La 0.000 0.000 0.000; C -0.017 -2.967 0.394; C 1.230 -2.121 0.694; H -0.854 -2.710 1.077; H 0.102 -4.067 0.472; H -0.403 -2.785 -0.633; H 2.072 -2.425 0.043; H 1.556 -2.263 1.743; C -1.368 1.111 -2.667; C -1.264 -0.344 -2.186; H -1.602 1.810 -1.834; H -0.408 1.460 -3.090; H -2.144 1.309 -3.436; H -0.870 -0.996 -2.989; H -2.274 -0.733 -1.931; N 1.516 1.710 -0.516; H 1.397 2.436 -1.215; H 2.412 1.887 -0.072"}}], "run_times": ["ωB97X-D3(BJ) relaxations of a neutral species, with its vibrations, and its single points in four functionals and with spin–orbit coupling, and its ions at that structure, its Hartree–Fock orbitals and its dipole in small fields, in PySCF, 2 runs (15 to 18 atoms): 920 to 1,377 s each on 8 vCPUs (AMD EPYC).", "CCSD(T) in a quadruple-zeta basis, in PySCF, 11 runs (15 to 18 atoms): 369 to 7,449 s each on 16 vCPUs (AMD EPYC, Intel Xeon).", "search over the ions' shapes, conformers and spins, with the learned potential OrbMol-v2, 4 runs (3 to 18 atoms): 16 to 101 s each on 4 vCPUs (AMD EPYC).", "ωB97X-D3(BJ) relaxations of a cation, with its vibrations, and its single points in four functionals and with spin–orbit coupling, in PySCF, 2 runs (15 to 18 atoms): 313 to 863 s each on 8 vCPUs (AMD EPYC, Intel Xeon).", "ωB97X-D3(BJ) relaxations of an anion, with its vibrations, and its single points in four functionals and with spin–orbit coupling, in PySCF, 2 runs (15 to 18 atoms): 1,235 to 1,241 s each on 8 vCPUs (AMD EPYC).", "search over shapes, conformers and spins, with the learned potential OrbMol-v2 (11 atoms): 35 s on 4 vCPUs (AMD EPYC).", "ωB97X-D3(BJ) relaxations of a neutral species, with its vibrations, and its single points in four functionals and with spin–orbit coupling, in PySCF (11 atoms): 738 s on 4 vCPUs (AMD EPYC).", "CCSD(T) in a quadruple-zeta basis, in PySCF (11 atoms): 1,137 s on 8 vCPUs (AMD EPYC).", "ωB97X-D3(BJ) relaxations of a neutral species, with its vibrations, and its single points in four functionals and with spin–orbit coupling, and its ions at that structure, its Hartree–Fock orbitals and its dipole in small fields, in PySCF, 2 runs (3 to 7 atoms): 36 to 108 s each on 4 vCPUs (AMD EPYC).", "CCSD(T) in a quadruple-zeta basis, in PySCF, 6 runs (3 to 7 atoms): 9 to 39 s each on 4 vCPUs (AMD EPYC).", "ωB97X-D3(BJ) relaxations of a cation, with its vibrations, and its single points in four functionals and with spin–orbit coupling, in PySCF, 2 runs (3 to 7 atoms): 22 to 83 s each on 4 vCPUs (AMD EPYC).", "ωB97X-D3(BJ) relaxations of an anion, with its vibrations, and its single points in four functionals and with spin–orbit coupling, in PySCF, 2 runs (3 to 7 atoms): 26 to 101 s each on 4 vCPUs (AMD EPYC, Intel Xeon)."]}